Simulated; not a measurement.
{"formula": "Ca3Ir2As4", "space_group": "C2/m", "property": "plasma frequency and Fermi velocity", "method": {"name": "r²SCAN", "program": "The DFT code and BoltzTraP2 26.3.1", "known_error": "In our tests on 28 metals, its plasma frequencies missed the measured ones by 13% in the median and were mostly too high, most of all in the magnets Fe and FeSn, at 1.7 and 2.6 times the measured."}, "notes": ["BoltzTraP2 interpolated the bands from 314 irreducible k-points. The sums over the Fermi surface are at 300 K, without spin–orbit coupling. The plasma frequency is Drude's, unscreened. All electrons are taken to have one mean free path λ, which isn't calculated. Correlations that make electrons heavier are left out."], "values": {"plasma_frequency_eV": 2.84, "rms_fermi_velocity_1e5_m_per_s": 4.08, "resistivity_times_mean_free_path_1e-16_ohm_m2": 26.3, "lowest_plasma_frequency_eV": 1.31, "highest_plasma_frequency_eV": 3.63, "resistivity_times_mean_free_path_along_best_axis_1e-16_ohm_m2": 16.7, "resistivity_times_mean_free_path_along_worst_axis_1e-16_ohm_m2": 114}, "structure": {"cell": {"a": 11.388, "b": 4.265, "c": 8.623, "beta": 113.78}, "sites": [["Ca", "2a", 0, 0, 0], ["Ca", "4i", 0.3751, 0, 0.2863], ["Ir", "4i", 0.3085, 0, 0.6223], ["As", "4i", 0.0942, 0, 0.3905], ["As", "4i", 0.3009, 0, 0.9035]], "relaxed_in": "r²SCAN", "starting_structure": "a calculated one from the Alexandria database"}, "ground_state": {"method": "r²SCAN", "program": "dft", "energy_above_hull_meV_per_atom": 100, "magnetic_order": "none"}, "notes_on_the_results": {"notes": ["The plasma frequency is 3.63 eV along b, 3.06 at 10° from c and 1.31 at 10° from the normal to the bc plane, with a root mean square of 2.84. On their own k-mesh, these sums have 0.40 states per eV and atom at the Fermi level.", "The resistivity times λ is 16.7 × 10⁻¹⁶ Ω m² along b, 22.1 at 9° from c and 114 at 9° from the normal to the bc plane, with a harmonic mean of 26.3."]}, "run_times": {"this_property": ["r²SCAN single point with band energies, 3 runs (9 atoms, 240 k-points): from 11 s (bands at 124 k-points) to 21 s (bands at 320 k-points) on 16 vCPUs (AMD EPYC), summing to 48 s.", "BoltzTraP2, band interpolation and Boltzmann transport, 2 runs (9 atoms, 6 bands): 3 s (124 irreducible k-points) and 3 s (314 irreducible k-points) on 4 vCPUs (AMD EPYC).", "Together these used 13 vCPU-minutes."]}}